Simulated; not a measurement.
{"conductor": "RuAl (CsCl type)", "boundary": "Σ5 (310)[001] symmetric tilt boundary", "disorientation_deg": 36.9, "guest": "Mo in place of Ru", "series": ["The resistance that guests add to the Σ5 (310)[001] symmetric tilt boundary of RuAl (CsCl type)", "The resistance that Mo adds to conductors' grain boundaries"], "method": "Landauer transmission at zero bias between two semi-infinite perfect crystals, from plane-wave PAW DFT in our DFT code, in r²SCAN, PBEsol and LAK (the meta-GGA of Lebeda, Aschebrock and Kümmel), all on one structure. The junction's potential comes from a slab of 102 atoms, with about 15 Å or more of each crystal, k-points that span 38 Å or more, a Gaussian smearing of 0.1 eV and no search for lower electronic states. Each crystal's potential comes from a bulk run of its own. The plane waves fade out smoothly around 450 eV in r²SCAN, 360 eV in PBEsol and 570 eV in LAK. The conductance per area, G, is averaged over the electrons' energies at 300 K, with the atoms at rest, and is summed over 620 inequivalent k-points in r²SCAN, which the program refined. With G₁ and G₂ the perfect crystals' ballistic conductances, the specific resistance is 1/G − (1/G₁ + 1/G₂)/2, a formula that takes the arriving electrons' directions to be randomised. 1 fΩ m² is 10⁻¹⁵ Ω m². Those sizes and methods are of the cell with 3.55 guests per nm². The clean boundary has the same cutoffs, in its own repeat.", "structure_found_by": "The clean boundary is flat, ordered and at 0 K. 759 trials on interatomic potentials, ranked by the learned potential PET-MAD, proposed its forms, at the crystal's own composition. r²SCAN relaxed the best in a periodic bicrystal, whose boundaries are about 13 Å apart, and this is the lowest that ended soundly, or the simplest that ties with it. It was then set between two perfect crystals at r²SCAN's lattice, which were held at the offset of that bicrystal's grains, and r²SCAN relaxed the 18 Å between them again, in a slab with about 7 Å or more of each. At 1.18 guests per nm², a learned potential proposed the guest's sites, r²SCAN relaxed 7 of them, and the lowest sound one was taken. Each denser cell starts from that site in a smaller repeat, with no new search, so it needn't be the lowest form at its coverage, and whether it would form wasn't calculated. Every cell was relaxed as a bicrystal with guests at one of its two boundaries, whose grains could part and slide, and then between perfect crystals as the clean one was. The guests are an ordered array, and not a random one. The dilute guest had no moment over 0.1 μB, so no cell has spin.", "tests": "On 15 ordered grain boundaries in 11 conductors, 25 Å of each crystal in the slab changed the resistance by at most 0.5%. Relaxing a region about 10 Å thicker around each of those boundaries changed its resistance by at most 2%. As a second code, SIESTA with TBtrans repeated 200 of our smaller ordered boundaries in PBEsol, on the same structures and by the same formula. Of those, 95 had a guest, and 183 were drawn at random. It gave no result on 2 more. Our DFT code's whole resistance differed from SIESTA's by a median 1.3%, and by at most 20%. In seven null tests, in which the guest was the host's own atom in a shaken supercell, the resistance came within 1.5% of the clean boundary's, and our margin for a real change is twice that. Without the refined run, what the guests add in the main method moved by a median 0.2% of the clean boundary's resistance, and by at most 3%, in 51 cells of 19 cases. A null test at copper's coherent twin was then 3.6% off, so without that run the margin is 7% at a boundary that reflects under a tenth.", "lab_check": "We found no usable measurement of what a known amount of an impurity adds to a boundary's resistance. On elemental metals' clean boundaries this method missed its lab check, as in earlier studies, since real polycrystals resisted up to several times as much.", "the_dilute_site": {"about": "In r²SCAN, PBEsol and RPBE, on r²SCAN's structures, scaled to each method's lattice, at a fixed length and at 0 K. A negative energy favours the boundary over the guest's lowest such site in the bulk. In 20 tests, twice the area moved such an energy by about 0.04 eV on average (3 to 6% of the mean size), and by 0.2 eV at most. The lab check above isn't of these energies.", "sort": "in place of Ru", "distance_from_the_boundary's_plane_A": 0.14, "segregation_energy_eV": {"r²SCAN": -1.17, "PBEsol": -1.24, "RPBE": -1.13}}, "by_coverage": [{"guests_per_nm2": 1.18, "guests'_spacing_along_their_rows_and_between_those_A": [8.9, 9.5], "doubts": ["Some of these results are doubtful; see the notes after them."], "results": {"r²SCAN": {"specific_resistance_fOhm_m2": 2.45, "conductance_per_fOhm_m2": 0.3111, "perfect_crystal's_ballistic_conductance_per_fOhm_m2": 1.31, "percent_of_channels_reflected": 76.2, "program's_estimate_of_the_k_sum's_error_in_the_conductance_percent": 0.6}, "PBEsol": {"specific_resistance_fOhm_m2": 2.25, "conductance_per_fOhm_m2": 0.3321, "perfect_crystal's_ballistic_conductance_per_fOhm_m2": 1.31, "percent_of_channels_reflected": 74.7, "program's_estimate_of_the_k_sum's_error_in_the_conductance_percent": 0.8}, "LAK": {"specific_resistance_fOhm_m2": 2.71, "conductance_per_fOhm_m2": 0.2874, "perfect_crystal's_ballistic_conductance_per_fOhm_m2": 1.3, "percent_of_channels_reflected": 77.9, "program's_estimate_of_the_k_sum's_error_in_the_conductance_percent": 0.6}}, "clean_boundary's_specific_resistance_fOhm_m2": {"r²SCAN": 2.39, "PBEsol": 2.24, "LAK": 2.57}, "added_resistance_fOhm_m2": {"r²SCAN": 0.06, "PBEsol": 0.0, "LAK": 0.14}, "added_as_percent_of_the_clean": {"r²SCAN": 2, "PBEsol": 0, "LAK": 5}, "agreement": "The change is within our margin of 3% in some of the methods.", "in_r²SCAN": {"guest's_neighbours_within_1.25_times_its_shortest_bonds_A": {"Ru": [2.49, 2.49, 2.7, 2.7, 2.95, 2.95], "Al": [2.53, 2.62, 2.75, 3.03]}, "widening_over_the_clean_boundary_A": 0.03, "grains'_slide_from_the_start_A": 0.0, "largest_change_in_a_distance_under_3.5_A_from_the_start_A": 0.02, "guest's_Bader_charge_e": 0.16}, "notes_on_the_results": {"doubts": ["In r²SCAN and PBEsol and LAK this cell or the clean one lacks the second, refined self-consistent run, so their difference is less sure.", "In the transmission's longer slab r²SCAN leaves a force of 0.12 eV/Å on a relaxed atom."]}}, {"guests_per_nm2": 3.55, "guests'_spacing_along_their_rows_and_between_those_A": [3.0, 9.4], "doubts": ["Some of these results are doubtful; see the notes after them."], "results": {"r²SCAN": {"specific_resistance_fOhm_m2": 2.87, "conductance_per_fOhm_m2": 0.2754, "perfect_crystal's_ballistic_conductance_per_fOhm_m2": 1.3, "percent_of_channels_reflected": 78.9, "program's_estimate_of_the_k_sum's_error_in_the_conductance_percent": 0.8}, "PBEsol": {"specific_resistance_fOhm_m2": 2.66, "conductance_per_fOhm_m2": 0.2922, "perfect_crystal's_ballistic_conductance_per_fOhm_m2": 1.31, "percent_of_channels_reflected": 77.7, "program's_estimate_of_the_k_sum's_error_in_the_conductance_percent": 0.8}, "LAK": {"specific_resistance_fOhm_m2": 3.09, "conductance_per_fOhm_m2": 0.2589, "perfect_crystal's_ballistic_conductance_per_fOhm_m2": 1.3, "percent_of_channels_reflected": 80.1, "program's_estimate_of_the_k_sum's_error_in_the_conductance_percent": 0.8}}, "clean_boundary's_specific_resistance_fOhm_m2": {"r²SCAN": 2.39, "PBEsol": 2.24, "LAK": 2.57}, "added_resistance_fOhm_m2": {"r²SCAN": 0.47, "PBEsol": 0.42, "LAK": 0.52}, "added_as_percent_of_the_clean": {"r²SCAN": 20, "PBEsol": 18, "LAK": 20}, "agreement": "All 3 methods with a value have it raise the resistance, by 18% to 20%.", "in_r²SCAN": {"guest's_neighbours_within_1.25_times_its_shortest_bonds_A": {"Ru": [2.52, 2.52, 2.73, 2.73, 2.94, 2.94], "Al": [2.6, 2.65, 2.79, 3.09], "Mo": [2.98, 2.98]}, "widening_over_the_clean_boundary_A": 0.13, "grains'_slide_from_the_start_A": 0.19, "largest_change_in_a_distance_under_3.5_A_from_the_start_A": 0.35, "guest's_Bader_charge_e": "left out, as the program doubted its basins"}, "notes_on_the_results": {"doubts": ["In r²SCAN and PBEsol and LAK this cell or the clean one lacks the second, refined self-consistent run, so their difference is less sure.", "In the transmission's longer slab r²SCAN leaves a force of 0.11 eV/Å on a relaxed atom."]}}], "the_boundary": {"about": "In r²SCAN, for the clean boundary in the periodic bicrystal. A bond joins unlike atoms within 3.23 Å. An atom is disturbed if its neighbours lie, as a root mean square, over a tenth of the shortest bond from their places in either grain.", "lattice_constants_A": [2.983, 2.983, 2.983], "energy_J_m2": 1.424, "excess_volume_A3_per_A2": 0.25, "repeat's_area_A2": 28.1, "the_boundary's_plane_is": "no mirror or glide plane", "disturbed_atoms_per_nm2": 42.6, "net_bonds_missing_per_nm2": 21.3, "shortest_distances_A": {"bicrystal": {"Al–Al": 2.65, "Al–Ru": 2.41, "Ru–Ru": 2.57}, "bulk": {"Al–Al": 2.98, "Al–Ru": 2.58, "Ru–Ru": 2.98}}}, "structure_at_3.55_guests_per_nm2": {"guest's_place_among_the_atoms_between_counted_from_0": 19, "repeat_in_the_plane_A": [[2.983, 0.0, 0.0], [0.0, 9.4332, 0.0]], "lower_crystal": {"fills_the_heights_below_A": 3.129, "vectors_A": [[2.983, 0.0, 0.0], [0.0, 9.4332, 0.0], [0.0, -2.83, 0.9433]], "atoms_A": [["Ru", -1.491, 6.699, 4.544], ["Al", 0.001, 5.756, 6.431]]}, "atoms_between_A": [["Al", 0.001, 4.806, 3.604], ["Ru", 1.492, 0.094, 3.597], ["Al", 0.001, 1.979, 4.545], ["Ru", 1.492, 6.704, 4.524], ["Al", 0.001, 8.581, 5.5], ["Ru", 1.492, 3.863, 5.496], ["Al", 0.001, 5.786, 6.384], ["Ru", 1.492, 1.036, 6.436], ["Al", 0.001, 2.888, 7.385], ["Ru", 1.492, 7.637, 7.394], ["Ru", 1.492, 4.837, 8.251], ["Al", 0.001, 0.101, 8.313], ["Al", 0.001, 6.621, 9.28], ["Ru", 1.492, 1.968, 9.362], ["Al", 0.001, 3.912, 9.948], ["Ru", 1.492, 8.478, 10.216], ["Al", 0.001, 0.832, 11.064], ["Ru", 1.493, 5.437, 11.423], ["Al", 0.001, 7.609, 11.925], ["Mo", 0.002, 3.109, 12.42], ["Ru", 1.493, 0.956, 13.184], ["Al", 0.001, 5.645, 13.576], ["Ru", 1.493, 3.782, 14.342], ["Al", 0.001, 8.617, 14.505], ["Al", 0.001, 1.876, 15.254], ["Ru", 1.493, 6.683, 15.268], ["Ru", 1.493, 0.088, 16.257], ["Al", 0.001, 4.831, 16.321], ["Ru", 1.493, 2.912, 17.136], ["Al", 0.001, 7.63, 17.197], ["Al", 0.001, 1.053, 18.141], ["Ru", 1.493, 5.762, 18.165], ["Al", 0.001, 3.853, 19.056], ["Ru", 1.493, 8.592, 19.072], ["Al", 0.001, 6.705, 20.035], ["Ru", 1.493, 1.984, 20.024], ["Al", 0.001, 0.094, 20.961], ["Ru", 1.493, 4.804, 20.967]], "upper_crystal": {"fills_the_heights_above_A": 21.436, "vectors_A": [[-2.983, 0.0, 0.0], [0.0, -9.4332, 0.0], [0.0, 2.83, 0.9433]], "atoms_A": [["Ru", 1.493, 2.926, 17.191], ["Al", 0.001, 3.869, 19.077]]}}, "run_times": ["r²SCAN relaxation between two leads, in our DFT code (66 atoms): 15 s on one H200.", "r²SCAN relaxation of a bicrystal and its third vector, in our DFT code (156 atoms): 109 s on 32 vCPUs (AMD EPYC).", "r²SCAN relaxation of a bicrystal and its third vector, in our DFT code (156 atoms): 15 s on one H200.", "r²SCAN relaxation between two leads, in our DFT code, 2 runs (66 to 198 atoms): 101 to 680 s each on 32 vCPUs (AMD EPYC 9755, Intel Xeon).", "r²SCAN transmission in our DFT code, 2 runs (102 to 306 atoms): 42 to 269 s each on one H100.", "PBEsol transmission in our DFT code (306 atoms): 235 s on one H100.", "LAK transmission in our DFT code (306 atoms): 312 s on one H100.", "PBEsol transmission in our DFT code, 2 runs (102 atoms): 553 to 696 s each on 32 vCPUs (AMD EPYC, Intel Xeon).", "LAK transmission in our DFT code, 2 runs (102 atoms): 791 to 1,128 s each on 32 vCPUs (AMD EPYC, Intel Xeon).", "r²SCAN relaxation of a bicrystal and its third vector, in our DFT code, 2 runs (52 atoms): 48 to 142 s each on 16 vCPUs (AMD EPYC, AMD EPYC 9755).", "r²SCAN transmission in our DFT code (102 atoms): 1,050 s on 32 vCPUs (Intel Xeon)."]}